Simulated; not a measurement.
{"formula": "AgHgAsS3", "space_group": "Cc", "property": "surface energy and band edges", "of": {"face": "(0 0 1)", "terminations": ["half a plane of S, with S at 0.32 Å and S at 0.46 Å beneath it as cut", "half a plane of S, with Ag at 1.88 Å beneath it as cut"]}, "method": {"name": "r²SCAN on a slab", "program": "dft"}, "notes": ["The cut leaves half of one plane on each side, and a face that ends in a whole plane can have very different values.", "The slab's two sides differ, so its energy and stress are their means, and any pair of numbers is in the order of the terminations.", "The slab is bare and stoichiometric. A learned potential (PET-OMat) chose its cut.", "The values leave out spin–orbit coupling.", "The remaining notes are on the crystal's structure and ground state.", "r²SCAN puts Cu's and Ag's filled d levels too high, so such a compound's gap is typically 0.6 to 1.1 eV too narrow, and can close."], "caution": "Some of these results are doubtful; see the notes after them.", "structure": {"cell": {"a": 6.701, "b": 11.339, "c": 7.848, "beta": 114.13}, "sites": [["Ag", "4a", 0, 0.0195, 0], ["Hg", "4a", 0.0231, 0.3189, 0.5332], ["As", "4a", 0.0278, 0.3528, 0.0485], ["S", "4a", 0.3953, 0.375, 0.1936], ["S", "4a", 0.4268, 0.0093, 0.1742], ["S", "4a", 0.469, 0.2855, 0.7377]], "relaxed_in": "r²SCAN", "starting_structure": "a measured one from the Crystallography Open Database", "slab": {"atoms": 72, "thickness_A": 21.5, "surface_cell": {"a": 6.59, "b": 11.54, "gamma": 91.2}}}, "values": {"mean_surface_energy_J_per_m2": null, "ionisation_energy_eV": null, "electron_affinity_eV": null}, "ground_state": {"method": "r²SCAN", "program": "dft", "energy_above_hull_meV_per_atom": 4, "magnetic_order": "none"}, "notes_on_the_results": {"notes": ["As cut, the slab has an electric field inside, from a polar cut or from charge that passes between its sides, and it wasn't relaxed. Another termination of this face needn't have one. Such a field tilts a slab's levels, and makes its energy depend on its thickness. So its figures are unreliable, and none is given as a value.", "The cut breaks 3.9 Ag–S (2.51 to 2.95 Å), 2.6 Hg–S (2.49 to 2.78 Å) and 1.3 As–S (2.30 Å) bonds per nm², besides 1.3 Ag–S (3.31 Å) contacts, for the two new faces together."], "on_the_method": {"known_error": "None applies, since it gives no value."}}, "run_times": {"this_property": ["The learned potential PET-OMat, first guess at the structure, which DFT may not use (12 atoms): 13 s on 4 vCPUs (AMD EPYC).", "The learned potential PET-OMat, screening and relaxations of candidate slabs, 5 runs (at most 128 atoms): from 80 s (1 face) to 5.0 min (15 faces) on 16 vCPUs, summing to 11 min.", "r²SCAN relaxation in a fixed cell, 7 runs (cell with vacuum): from 24 s (24 atoms, 9 k-points, 9 steps) to 4.4 min (60 atoms, 24 k-points, 6 steps) on 16 vCPUs, summing to 11 min.", "r²SCAN single point, 9 runs: from 23 s (12 atoms, 48 k-points) to 53 s (12 atoms, 150 k-points) on 4 vCPUs (Intel Xeon), summing to 5.2 min.", "r²SCAN single point, 27 runs: from 19 s (36 atoms, 8 k-points, cell with vacuum) to 9.0 min (72 atoms, 45 k-points, cell with vacuum) on 16 vCPUs, summing to 60 min.", "r²SCAN single point with band energies, 3 runs (cell with vacuum): from 64 s (36 atoms, 9 k-points, bands at 20 k-points) to 7.2 min (60 atoms, 45 k-points, bands at 17 k-points) on 16 vCPUs (Intel Xeon), summing to 13 min.", "r²SCAN single point with band energies (12 atoms, 36 k-points, bands at 1 k-point): 19 s on 4 vCPUs (Intel Xeon).", "HSE06 single point with band energies (12 atoms, 36 k-points, bands at 3 k-points): 17 s on 16 vCPUs (AMD EPYC).", "HSE06 single point, 2 runs (cell with vacuum): 46 s (24 atoms, 4 k-points) and 6.2 min (36 atoms, 8 k-points) on 16 vCPUs (Intel Xeon).", "Together these used 28 vCPU-hours.", "These runs were for 8 cuts of its faces together."]}}